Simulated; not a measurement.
{"formula": "BiCdSe2Br", "space_group": "C2/m", "property": "electric field gradients and quadrupole couplings", "method": {"name": "r²SCAN+rVV10", "program": "dft", "known_error": "In our tests on 74 crystals, 83 quadrupole couplings of various elements lay typically 10% from the measured ones, and within 25% four times in five, though small ones can be far off."}, "notes": ["The gradients are for atoms at rest. Vzz is the tensor's principal value of largest size. A coupling is the size of eQVzz/h, for the isotope's tabulated quadrupole moment Q (Stone, IAEA, INDC(NDS)-0833, 2021, and for Bi arXiv:2503.19488). A site's number counts its element's sites in the structure's order. The gradients are calculated with harder PAW data than usual, which can change the gradients at elements other than Bi by about a tenth.", "Spin–orbit coupling is left out, which can move the gradients at and beside Bi. In our tests it moved some heavy elements' by next to nothing, and Bi's in Bi₂Se₃ by over half.", "The remaining notes are on the crystal's structure and ground state.", "Without spin–orbit coupling, the gap in r²SCAN+rVV10 of a compound of Pb, Bi or Po can be far wider than the real one, as it is in PbTe and Bi₂Te₃.", "With spin–orbit coupling a gap in r²SCAN+rVV10 is usually too narrow, so it needn't be nearer the real one than the gap without."], "structure": {"cell": {"a": 13.326, "b": 4.122, "c": 9.916, "beta": 90.33}, "sites": [["Bi", "4i", 0.2773, 0, 0.3013], ["Cd", "2a", 0, 0, 0], ["Cd", "2c", 0, 0, 0.5], ["Se", "4i", 0.082, 0, 0.7495], ["Se", "4i", 0.3579, 0, 0.556], ["Br", "4i", 0.3641, 0, 0.9272]], "relaxed_in": "r²SCAN+rVV10", "starting_structure": "a calculated one from the Alexandria database"}, "values": {"sites": {"Bi": {"Vzz_1e21_V_per_m2": -25.6, "asymmetry": 0.11, "Vzz_axis": "at 22° to its shortest bond (to Se)", "isotope": "209Bi", "quadrupole_coupling_size_MHz": 261, "highest_NQR_line_MHz": 43.5}, "Cd1": {"Vzz_1e21_V_per_m2": -5.97, "asymmetry": 0.27}, "Cd2": {"Vzz_1e21_V_per_m2": -7.35, "asymmetry": 0.14}, "Se1": {"Vzz_1e21_V_per_m2": -9.05, "asymmetry": 0.13}, "Se2": {"Vzz_1e21_V_per_m2": 15.0, "asymmetry": 0.03}, "Br": {"Vzz_1e21_V_per_m2": -14.7, "asymmetry": 0.2, "isotope": "79Br", "quadrupole_coupling_size_MHz": 110, "highest_NQR_line_MHz": 55.3}}}, "ground_state": {"method": "r²SCAN+rVV10", "program": "dft", "energy_above_hull_meV_per_atom": 0, "magnetic_order": "none"}, "notes_on_the_results": {"notes": ["By Löwdin's projections, Bi's p orbital along the axis of Vzz holds 0.81 electrons, and the two across it 0.74 each on average. These counts move charge from anions to cations, so they compare only between sites with like neighbours, and to about 0.03 electron. In our tests an imbalance of under 0.2 electron followed the gradient poorly."]}, "run_times": {"this_property": ["r²SCAN+rVV10 single point with electric field gradients (10 atoms, 144 k-points, 800 eV cutoff): 38 s on 16 vCPUs (Intel Xeon).", "r²SCAN+rVV10 single point (10 atoms, 144 k-points): 20 s on 16 vCPUs (Intel Xeon).", "Together these used 15 vCPU-minutes."]}}